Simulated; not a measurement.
{"formula": "LaFe2SiC", "space_group": "Cmcm", "property": "plasma frequency and Fermi velocity", "method": {"name": "r²SCAN", "program": "The DFT code and BoltzTraP2 26.3.1", "known_error": "In our tests on 28 metals, its plasma frequencies missed the measured ones by 13% in the median and were mostly too high, most of all in the magnets Fe and FeSn, at 1.7 and 2.6 times the measured."}, "notes": ["BoltzTraP2 interpolated the bands from 2108 irreducible k-points. The sums over the Fermi surface are at 300 K, without spin–orbit coupling. The plasma frequency is Drude's, unscreened. All electrons are taken to have one mean free path λ, which isn't calculated. Correlations that make electrons heavier are left out.", "These are the figures of the magnetic order that is given, and can change much with that order.", "The remaining notes are on the crystal's structure and ground state.", "r²SCAN puts the magnetic metals Cr, Fe and Co too low in energy beside many of their compounds, so one that has been made can seem unstable, most of all where that element is among its competing phases.", "r²SCAN can give a metal moments that are too large, or that the real one lacks, and can choose the wrong order."], "values": {"plasma_frequency_eV": 2.17, "rms_fermi_velocity_1e5_m_per_s": 2.64, "resistivity_times_mean_free_path_1e-16_ohm_m2": 29.4, "lowest_plasma_frequency_eV": 1.75, "highest_plasma_frequency_eV": 2.42, "resistivity_times_mean_free_path_along_best_axis_1e-16_ohm_m2": 24.2, "resistivity_times_mean_free_path_along_worst_axis_1e-16_ohm_m2": 42.6}, "structure": {"cell": {"a": 3.931, "b": 10.832, "c": 7.089}, "sites": [["La", "4c", 0, 0.4552, 0.25], ["Fe", "8f", 0, 0.1682, 0.0613], ["Si", "4c", 0, 0.7337, 0.25], ["C", "4a", 0, 0, 0]], "relaxed_in": "r²SCAN", "starting_structure": "a calculated one from the Alexandria database"}, "ground_state": {"method": "r²SCAN", "program": "dft", "energy_above_hull_meV_per_atom": 82, "magnetic_order": "antiferromagnetic"}, "notes_on_the_results": {"notes": ["The plasma frequency is 2.42 eV along c, 2.28 along a and 1.75 along b, with a root mean square of 2.17. On their own k-mesh, these sums have 0.39 states per eV and atom at the Fermi level.", "The resistivity times λ is 24.2 × 10⁻¹⁶ Ω m² along c, 26.7 along a and 42.6 along b, with a harmonic mean of 29.4.", "The remaining notes are on the crystal's structure and ground state.", "Another structure of this formula, one built by analogy with a form of SmFe₂SiC, in space group Cmcm too, with much the same sites, lies 8 meV per atom below the crystal."]}, "run_times": {"this_property": ["r²SCAN single point with band energies, 14 runs (20 atoms, 270 k-points, spin-polarised): from 28 s (bands at 132 k-points) to 77 s (bands at 320 k-points) on 16 vCPUs (AMD EPYC), summing to 14 min.", "BoltzTraP2, band interpolation and Boltzmann transport, 5 runs (20 atoms, 16 bands): from 5 s (54 irreducible k-points) to 35 s (2,108 irreducible k-points) on 4 vCPUs (AMD EPYC), summing to 61 s.", "Together these used 3.8 vCPU-hours."]}}